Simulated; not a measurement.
{"formula": "La2Al2Ge", "space_group": "Cmcm", "property": "surface energy and work function", "of": {"face": "(0 1 0)", "termination": "La, with Ge at 0.86 Å beneath it as cut"}, "method": {"name": "r²SCAN on a slab", "program": "dft", "known_error": "In our r²SCAN tests, work functions were 0.2 eV too low on average and up to 0.7 (37 faces of 16 crystals), and five elements' mean surface energies within 21% of measurement; compounds' are untested."}, "notes": ["The surface stress is rough: in our test on one face of a metal, it went from 0.8 to 1.9 N/m with the mesh and the thickness.", "The cut breaks 20.9 La–La (3.94 Å) and 10.5 La–Ge (3.30 Å) bonds per nm², for the two new faces together.", "The slab is bare and stoichiometric. A learned potential (PET-OMat) chose its cut and starting positions, from which r²SCAN relaxed it. A reconstruction may have been missed, and no other thickness was tried.", "The remaining notes are on the crystal's structure and ground state.", "r²SCAN can give a metal moments that are too large, or that the real one lacks, and can choose the wrong order."], "caution": "Some of these results are doubtful; see the notes after them.", "values": {"surface_energy_J_per_m2": 0.58, "work_function_eV": 2.16, "tensile_surface_stress_averaged_over_directions_N_per_m": 1.1, "outer_atoms_move_out_from_slab_middle_A": {"La": -0.13}}, "structure": {"cell": {"a": 4.17, "b": 27.106, "c": 4.58}, "sites": [["La", "4c", 0, 0.0745, 0.25], ["La", "4c", 0, 0.705, 0.25], ["Al", "4c", 0, 0.3814, 0.25], ["Al", "4c", 0, 0.4766, 0.25], ["Ge", "4c", 0, 0.8268, 0.25]], "relaxed_in": "r²SCAN", "starting_structure": "a calculated one from the Materials Project", "slab": {"atoms": 10, "thickness_A": 13.6, "surface_cell": {"a": 4.17, "b": 4.58, "gamma": 90.0}}}, "ground_state": {"method": "r²SCAN", "program": "dft", "energy_above_hull_meV_per_atom": 2, "magnetic_order": "ferromagnetic", "kind_of_order_is_decided_in_this_method": false}, "notes_on_the_results": {"notes": ["The slab loses the crystal's weak moments, of up to 0.19 μB, so its energy is counted from the crystal without them. A run can lose moments even where they would lower its energy, so a slab with moments may be lower.", "The remaining notes are on the crystal's structure and ground state.", "The magnetic order is undecided, since the lowest states are too close to rank with confidence."]}, "run_times": {"this_property": ["The learned potential PET-OMat, first guess at the structure, which DFT may not use (10 atoms): 8 s on 4 vCPUs (AMD EPYC).", "The learned potential PET-OMat, screening and relaxations of candidate slabs, 3 runs (at most 96 atoms): from 30 s (1 face) to 3.1 min (15 faces) on 16 vCPUs (AMD EPYC), summing to 4.4 min.", "r²SCAN relaxation in a fixed cell, 4 runs (spin-polarised, cell with vacuum, 5 steps): from 24 s (10 atoms, 72 k-points) to 2.6 min (30 atoms, 27 k-points) on 16 vCPUs (AMD EPYC), summing to 5.2 min.", "r²SCAN single point (10 atoms, 156 k-points, cell with vacuum): 31 s on 4 vCPUs (AMD EPYC).", "r²SCAN single point, 6 runs: from 22 s (10 atoms, 780 k-points) to 2.6 min (30 atoms, 52 k-points, spin-polarised, cell with vacuum) on 16 vCPUs (AMD EPYC), summing to 8.2 min.", "Together these used 4.8 vCPU-hours.", "These runs were for 3 cuts of its faces together."]}}